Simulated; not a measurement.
{"formula": "HfTiO4", "space_group": "P2/c", "property": "point defect", "of": {"defect": "Cr on Hf's site"}, "method": {"name": "HSE06 supercell at one k-point, with the atoms held where r²SCAN left them after a search in PBEsol, and corrected for its size", "program": "VASP 6.6.1, with our DFT code for the band gap and the permittivities, and pydefect 0.10.1 for the correction", "known_error": "Twelve levels of V to Ni in five semiconductors, none an oxide or halide, lay 0.2 eV too near the valence band on average and up to 0.75."}, "notes": ["Charges from +3 to −2 were calculated, in a supercell of 96 atoms whose images lie 10.3 Å apart. There, at one mean-value k-point, away from Γ, VASP relaxed 36 defect structures with PBEsol, and then, with r²SCAN, the best at each charge that the defect held. A relaxation stops, often at its first step in the second functional, once it is predicted to gain under 4 meV more in the first or 8 meV in the second, and that gain is counted. One that runs out of steps may have up to 50 meV left. The size correction (after Kumagai and Oba) uses a static permittivity of 19 to 44 by axis.", "VASP then ran HSE06 on six of the defect's structures and on the perfect cell, with the atoms held. Those are the states that were stable in r²SCAN or might become so, with any other spin that lay lowest in PBEsol but that neither of the two could hold, and the hybrid hasn't tested any other charge. The valence-band top is the perfect cell's highest level, moved by r²SCAN's step from its k-point to the true top, and the gap of 4.8 eV is HSE06's by our DFT code. These values leave out spin–orbit coupling, which hardly changes the ground state's gap.", "Only the nearest neighbours are listed, so longer bonds may be left out.", "In such a compound of Ti, HSE06's gap may be too wide as well as too narrow, and the levels' depths err with it.", "The remaining notes are on the crystal's structure and ground state.", "In a wide-gap oxide of Ti, V, Nb, Ta, Mo or W, the gap in r²SCAN is typically 0 to 15% below the measured edge of absorption, by our tests."], "caution": "Some of these results are doubtful; see the notes after them.", "structure": {"cell": {"a": 4.884, "b": 5.163, "c": 5.021, "beta": 97}, "sites": [["Hf", "2e", 0, 0.2369, 0.25], ["Ti", "2f", 0.5, 0.6971, 0.25], ["O", "4g", 0.2377, 0.0764, 0.5902], ["O", "4g", 0.2544, 0.4355, 0.9944]], "relaxed_in": "r²SCAN", "starting_structure": "a calculated one from the Alexandria database"}, "values": {"host_band_gap_eV": 4.83, "stable_charges": [2, 1, 0, -1, -2], "further_charges_may_be_stable": true, "transition_levels": [{"charges": "+2/+1", "above_valence_band_eV": 0.76, "below_conduction_band_eV": 4.07}, {"charges": "+1/0", "above_valence_band_eV": 1.06, "below_conduction_band_eV": 3.77}, {"charges": "0/-1", "above_valence_band_eV": 1.46, "below_conduction_band_eV": 3.37}, {"charges": "-1/-2", "above_valence_band_eV": 4.31, "below_conduction_band_eV": 0.52}]}, "ground_state": {"method": "r²SCAN", "program": "our DFT code", "energy_above_hull_meV_per_atom": 17, "magnetic_order": "none"}, "notes_on_the_results": {"notes": ["A charge of +3 isn't counted, since in r²SCAN the last carrier at +3 lies on the host, and is repelled by the defect.", "As the Fermi level rises through the gap, the defect's charge seems to go from +3 to +2, then +1, then 0, then −1, then −2. (+3/+2) isn't settled, and came out 0.55 eV above the valence-band top and 4.28 eV below the conduction-band bottom. (+2/+1) lies 0.76 eV above the valence-band top and 4.07 eV below the conduction-band bottom. (+1/0) lies 1.06 eV above the valence-band top and 3.77 eV below the conduction-band bottom. (0/−1) lies 1.46 eV above the valence-band top and 3.37 eV below the conduction-band bottom. (−1/−2) lies 4.31 eV above the valence-band top and 0.52 eV below the conduction-band bottom.", "Counting from the valence-band top, the study from r²SCAN's energies, in the same gap, has (+3/+2) at 0.65 eV; (+2/+1) at 1.30 eV; (+1/0) at 1.48 eV; (0/−1) at 1.81 eV; (−1/−2) at 4.11 eV. Not all of that study's levels are settled.", "At a charge of +2, it has 6 O at 1.67 to 2.06 Å, where Hf had 8 O at 2.11 to 2.35 Å (of which 2 O are now 3.03 Å away), and lies 0.3 Å off the site. At a charge of +1, with one unpaired electron and 80% of the atoms' spin on one Cr, it has 5 O at 1.68 to 1.96 Å, where Hf had 8 O at 2.11 to 2.35 Å (of which 3 O are now 2.71 to 3.21 Å away), and lies 0.6 Å off the site. At a charge of +3, with one unpaired electron and 75% of the atoms' spin on two O, it has 6 O at 1.65 to 2.09 Å, where Hf had 8 O at 2.11 to 2.35 Å (of which 2 O are now 3.01 to 3.14 Å away), and lies 0.3 Å off the site, and 3 O atoms have moved 0.6 to 0.7 Å off their sites. At a charge of 0, with two unpaired electrons and 91% of the atoms' spin on one Cr, it has 5 O at 1.83 to 2.05 Å, where Hf had 8 O at 2.11 to 2.35 Å (of which 3 O are now 2.49 to 3.09 Å away), and lies 0.4 Å off the site. At a charge of −1, with three unpaired electrons and 95% of the atoms' spin on one Cr, it has 6 O at 1.93 to 2.30 Å, where Hf had 8 O at 2.11 to 2.35 Å (of which 2 O are now 3.00 to 3.06 Å away), and lies 0.4 Å off the site.", "At a charge of +3, HSE06 leaves a force of 1.3 eV/Å, net of any in the perfect cell, on an atom, so that state might gain up to some tenths of an eV by relaxing.", "At a charge of 0 at least one starting structure didn't settle, or rearranged the whole cell, and is left out. Where Cr has a partly filled d or f shell, its levels are less sure, since its structures and spins come from semilocal functionals, and a hybrid too can misplace such a shell."]}, "run_times": {"this_property": ["Our DFT code, r²SCAN single point (12 atoms, 90 k-points): 10 s on 4 vCPUs (AMD EPYC).", "Our DFT code, HSE06 single point with band energies (12 atoms, 40 k-points, bands at 5 k-points): 46 s on 16 vCPUs (AMD EPYC).", "Our DFT code, r²SCAN single point with band energies (12 atoms, 160 k-points, bands at 4 k-points): 12 s on 4 vCPUs (AMD EPYC).", "Our DFT code, r²SCAN DFPT Γ-point phonons, permittivity and Born charges with their ground state (12 atoms, 90 k-points, further k-points of its own for the field's response): 23 s on 16 vCPUs (AMD EPYC).", "pydefect, finite-size charge corrections, 37 runs: 2 to 4 s each on 4 vCPUs, summing to 1.8 min.", "Its runs, timed or not, include those on the perfect crystal, and the semilocal search for the defect's structures."]}}